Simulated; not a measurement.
{"formula": "LaScO3", "space_group": "Pnma", "property": "barrier to an ion's migration", "of": {"ion": "La", "charge": 3, "mechanism": "vacancy", "path": "the easiest"}, "method": {"name": "r²SCAN in a supercell, on paths from nudged elastic bands in the learned potential PET-MAD", "program": "The DFT code, with UPET 0.3.1 and ASE 3.30 for the paths"}, "notes": ["The barrier is the least energy, above the lowest form of one isolated vacancy, at which the hops that were found join into an endless path. The energy to make the vacancy, its binding to other defects, and zero-point motion are left out.", "The supercell has 80 atoms and repeats every 11.4 Å, with the crystal's lattice held. The vacancy is made by removing La³⁺, against a uniform background charge, so no polaron goes with it. A real vacancy may take a lower charge than that.", "The potential's own values and the size corrections come from structures that the learned potential PET-MAD relaxed and DFT didn't. The potential was trained on r²SCAN, and has no notion of charge.", "Each energy has its own size correction, for the strain between the defect and its periodic copies, which the potential finds in a cell of 320 atoms. By a sum over point charges, the charge's interaction with its copies makes the barrier too high by about 1.9 eV divided by the static permittivity, which wasn't calculated.", "The limiting hop is that of DFT's path, and needn't be the one that sets the potential's own barrier.", "Fixed settings of the search for hops, unless a run says otherwise: BFGS relaxes the defect's forms to 0.015 eV/Å or for 150 steps, whichever comes first. A band starts with 5 to 9 images between its ends, and has springs of 1 eV/Å² and the improved tangent. FIRE moves it to 0.3 eV/Å or for 25 steps, and then, with its top image climbing and looser limits for the others, to 0.04 eV/Å or for 80 steps. A band that passes a resting place is split there. A top image that hasn't settled is then moved on its own, by BFGS. A hop is given up if its ends relax to other places, if over 0.12 eV/Å is left on its top image, or if an atom jumps over 2.2 Å between images. In a larger cell BFGS relaxes each form and saddle to 0.01 eV/Å or for 110 steps, with a saddle kept from moving along its band. Any band still running 120 minutes into the search is stopped, and so is any relaxation at 180 minutes.", "Fixed settings of DFT's correction of a hop: it takes up to 10 quasi-Newton steps, which start from the potential's force constants and move no atom over 0.2 Å. They end once the next is predicted to change the energy by under 0.02 eV, or 0.06 after the last that is allowed, and that change is added. A saddle whose first forces reach 0.15 eV/Å (rms) is also tested by a step off it, if any step is left.", "The remaining notes are on the crystal's structure and ground state.", "The gap in r²SCAN is typically 20 to 30% too narrow, by our tests."], "caution": "Some of these results are doubtful; see the notes after them.", "values": {"barrier_eV": 3.32, "path_crosses_the_crystal": "along b", "hops_calculated_in_DFT": [{"between": "two La sites", "length_Å": 4.08, "saddle_above_the_lowest_form_eV": 3.32}, {"between": "two La sites", "length_Å": 4.14, "direction": "along ⟨101⟩", "saddle_above_the_lowest_form_eV": 3.45}, {"between": "two La sites", "length_Å": 3.97, "direction": "along ⟨101⟩", "saddle_above_the_lowest_form_eV": 3.72}], "neighbours_of_the_moving_ion": {"at_the_limiting_saddle": "4 O at 2.23 to 2.38 Å, 2 more O at 2.99 Å and 4 Sc at 3.04 to 3.12 Å", "nearest_other_atom_there": "O at 3.68 Å", "nearest_O_there_had_they_not_moved": "1.71 to 2.44 Å", "nearest_O_when_it_is_on_its_lattice_site": "6 at 2.39 to 2.70 Å"}, "size_correction_in_the_barrier_eV": -0.06, "by_the_learned_potential_alone": {"barrier_eV": 3.28, "energies_along_the_limiting_hop_without_size_correction_eV": [0.0, 0.46, 1.33, 2.52, 3.4, 2.6, 1.38, 0.5, 0.0], "limiting_hop_bows_by_Å": 0.2}}, "structure": {"cell": {"a": 5.796, "b": 8.097, "c": 5.678}, "sites": [["La", "4c", 0.0438, 0.25, 0.4891], ["Sc", "4a", 0, 0, 0], ["O", "4c", 0.4679, 0.25, 0.598], ["O", "8d", 0.2042, 0.5522, 0.7043]], "relaxed_in": "r²SCAN", "starting_structure": "a measured one from the Crystallography Open Database"}, "ground_state": {"method": "r²SCAN", "program": "dft", "energy_above_hull_meV_per_atom": 0, "magnetic_order": "none"}, "notes_on_the_results": {"notes": ["On the potential's vacancy and saddle, r²SCAN found forces of 0.10 eV/Å (rms). Relaxing them in r²SCAN moved atoms by up to 0.12 Å. That took 1 step for the vacancy and 1 step for the saddle.", "Joining hops into one network in all three directions takes 3.45 eV, by a calculation that rests partly on structures which only the potential relaxed.", "The potential's own barrier is rough, as any over 3 eV is, since a potential learns few cells that are so squeezed.", "In the supercell the potential has 3.29 eV for the saddle that limits its own easiest path, and on the same structures, with no atom moved, a second potential, PET-OMat, has 3.13 eV.", "The search follows a limited number of forms and hops, and can miss a lower path. Of 6 candidate hops, 3 were followed to a saddle."]}, "run_times": {"this_property": ["The learned potential PET-MAD, relaxations and nudged elastic bands for a vacancy's hops (79 atoms, at least 3 paths, minima and saddles relaxed again with 319 atoms): 4.8 min on 16 vCPUs (AMD EPYC).", "The learned potential PET-MAD, finite-difference Hessian to precondition DFT's steps, 4 runs (79 atoms): 49 to 64 s each on 4 vCPUs (AMD EPYC), summing to 3.8 min.", "r²SCAN single point, 8 runs (79 atoms, 1 k-point, charged cell): 22 to 28 s each on 4 vCPUs (AMD EPYC), summing to 3.3 min.", "Together these used 1.8 vCPU-hours."]}}